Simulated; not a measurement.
{"formula": "Mn3Ir", "space_group": "Pm-3m", "property": "relaxed structure and formation energy", "method": {"name": "r²SCAN", "program": "dft", "known_error": "On magnetic metals in our tests, it missed measured formation enthalpies by 0.08 eV per atom and volumes by 2% on average."}, "notes": ["A learned potential took the relaxation's first steps, and DFT finished it. No distortion of lower symmetry was looked for, except any that an order of spins or orbitals brings, so the crystal may be unstable against one.", "The values with spin–orbit coupling rest on a further run, with no atom moved and the spins started along c. All the others leave it out.", "The hull is built from a list of measured and predicted phases of these elements, in the same method. Most of those were relaxed by a learned potential and then loosely by DFT, which in a few left the potential's cell as it was.", "In our tests the cohesive energies of 22 transition metals missed by 0.4 eV per atom on average, and a compound carries its elements' errors in proportion.", "The states at the Fermi level are averaged over about 0.1 eV.", "The formation energy is relative to antiferromagnetic δ-Mn (lower in r²SCAN than its usual form) and fcc Ir.", "r²SCAN can give a metal moments that are too large, or that the real one lacks, and can choose the wrong order.", "r²SCAN's large moments on Mn made several metals' volumes over 5% too large in our tests."], "caution": "Some of these results are doubtful; see the notes after them.", "values": {"formation_energy_eV_per_atom": -0.363, "energy_above_hull_meV_per_atom": 0, "cohesive_energy_eV_per_atom": 4.57, "band_gap_eV": 0.0, "states_at_fermi_level_per_eV_per_atom": 0.37, "unenhanced_sommerfeld_coefficient_mJ_per_K2_per_mol_of_atoms": 0.88, "density_g_per_cm3": 10.66, "volume_Å3_per_atom": 13.9, "magnetic_order": "ferrimagnetic", "kind_of_order_is_decided_in_this_method": true, "net_moment_μB_per_formula_unit": 3.7, "formation_energy_with_spin_orbit_eV_per_atom": -0.359, "band_gap_with_spin_orbit_eV": 0.0, "states_at_fermi_level_with_spin_orbit_per_eV_per_atom": 0.38, "dimensions_of_bonding": 3, "is_polar": false, "nearest_neighbours_Å": {"Mn–Ir": 2.7, "Mn–Mn": 2.7}, "neighbours": {"Mn": "8 Mn at 2.70 Å and 4 Ir at 2.70 Å [cuboctahedron]", "Ir": "12 Mn at 2.70 Å [cuboctahedron]"}, "shortest_distances_of_other_pairs_Å": {"Ir–Ir": 3.82}, "lowest_mixture_of_other_formulas": [{"formula": "Mn2Ir", "space_group": "Cmcm", "share_of_atoms": 0.75, "formation_energy_eV_per_atom": -0.408, "structure_is_from": "Alexandria"}, {"formula": "Mn", "share_of_atoms": 0.25}], "energy_above_that_mixture_meV_per_atom": -57}, "measured": ["Measured: band gap 0 eV (L12 (AuCu3 type), metallic, no gap).", "Measured: density 11070 kg/m³ (L12 (AuCu3 type)).", "Measured: density 11070 kg/m³, or 11.07 g/cm³ (L12 (AuCu3 type))."], "structure": {"cell": {"a": 3.817}, "sites": [["Mn", "3c", 0, 0.5, 0.5], ["Ir", "1a", 0, 0, 0]], "relaxed_in": "r²SCAN", "before_relaxation": {"source": "a calculated one from the Alexandria database", "space_group": "Pm-3m", "cell": {"a": 3.694}, "sites": [["Mn", "3c", 0, 0.5, 0.5], ["Ir", "1a", 0, 0, 0]]}}, "notes_on_the_results": {"notes": ["Learned potentials relaxed some other structures of this formula and put them higher, and DFT didn't calculate them. The nearest are in space groups I4/mmm, Pm-3n and P6_3/mmc, and are estimated to lie about 105, 180 and 225 meV per atom higher.", "The relaxed crystal is itself among the listed phases, one built by analogy with a form of Re₃Ir.", "A non-collinear magnetic order, of which none was calculated, is likely to be lower.", "In its magnetic order, a distortion strains the crystal by up to 2.3%, which is averaged out in the structure that is given."]}, "run_times": {"relaxation_and_ground_state": ["r²SCAN single point, 10 runs (spin-polarised): from 7 s (4 atoms, 256 k-points) to 51 s (8 atoms, 432 k-points, light settings) on 4 vCPUs (Intel Xeon), summing to 3.8 min.", "r²SCAN relaxation, 3 runs (4 atoms, 686 k-points, spin-polarised): from 23 s (2 steps) to 1.8 min (7 steps) on 4 vCPUs (Intel Xeon), summing to 3.6 min.", "r²SCAN relaxation, 4 runs (spin-polarised): from 58 s (4 atoms, 3,456 k-points, 6 steps) to 1.7 min (8 atoms, 294 k-points, 8 steps) on 16 vCPUs, summing to 5.0 min.", "r²SCAN single point with band energies (4 atoms, 3,718 k-points, bands at 322 k-points, spin-polarised): 44 s on 16 vCPUs (Intel Xeon).", "r²SCAN single point with density of states (4 atoms, 2,662 k-points, spin-polarised): 73 s on 4 vCPUs (Intel Xeon).", "r²SCAN+SOC single point with density of states (4 atoms, 2,662 k-points): 82 s on 16 vCPUs (Intel Xeon).", "Together these used 2.5 vCPU-hours."]}}